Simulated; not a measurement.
{"formula": "Ga4Al2Bi", "space_group": "C2/m", "property": "electric field gradients and quadrupole couplings", "method": {"name": "r²SCAN", "program": "dft", "known_error": "In our tests on 74 crystals, 83 quadrupole couplings of various elements lay typically 10% from the measured ones, and within 25% four times in five, though small ones can be far off."}, "notes": ["The gradients are for atoms at rest. Vzz is the tensor's principal value of largest size. A coupling is the size of eQVzz/h, for the isotope's tabulated quadrupole moment Q (Stone, IAEA, INDC(NDS)-0833, 2021, and for Bi arXiv:2503.19488). The gradients are calculated with harder PAW data than usual, which can change the gradients at elements other than Bi by about a tenth.", "Spin–orbit coupling is left out, which can move the gradients at and beside Bi. In our tests it moved some heavy elements' by next to nothing, and Bi's in Bi₂Se₃ by over half."], "caution": "Some of these results are doubtful; see the notes after them.", "structure": {"cell": {"a": 9.423, "b": 6.325, "c": 5.155, "beta": 115.4}, "sites": [["Ga", "8j", 0.1976, 0.2119, 0.7094], ["Al", "4i", 0.4624, 0, 0.7203], ["Bi", "2a", 0, 0, 0]], "relaxed_in": "r²SCAN", "starting_structure": "a calculated one from the Alexandria database"}, "values": {"sites": {"Ga": {"Vzz_1e21_V_per_m2": 5.17, "asymmetry": 0.56, "isotope": "69Ga", "quadrupole_coupling_size_MHz": 21.4, "highest_NQR_line_MHz": 11.2}, "Al": {"Vzz_1e21_V_per_m2": -2.02, "asymmetry": 0.31, "isotope": "27Al", "quadrupole_coupling_size_MHz": 7.16, "highest_NQR_line_MHz": 2.11}, "Bi": {"Vzz_1e21_V_per_m2": -25.5, "asymmetry": 0.53, "Vzz_axis": "at 84° to its shortest bond (to Ga)", "isotope": "209Bi", "quadrupole_coupling_size_MHz": 260, "highest_NQR_line_MHz": 42.3}}}, "ground_state": {"method": "r²SCAN", "program": "dft", "energy_above_hull_meV_per_atom": 171, "magnetic_order": "none"}, "notes_on_the_results": {"notes": ["By Löwdin's projections, Bi's p orbital along the axis of Vzz holds 0.97 electrons, and the two across it 0.88 each on average. These counts move charge from anions to cations, so they compare only between sites with like neighbours, and to about 0.03 electron. In our tests an imbalance of under 0.2 electron followed the gradient poorly.", "At Ga and Al, a coarser mesh of k-points may change the gradient by up to a quarter, or by 0.04 × 10²¹ V/m² where it is small."]}, "run_times": {"this_property": ["r²SCAN single point with electric field gradients, 2 runs (7 atoms, 800 eV cutoff): 43 s (1,320 k-points) and 63 s (2,704 k-points) on 16 vCPUs (AMD EPYC).", "r²SCAN single point (7 atoms, 640 k-points): 9 s on 16 vCPUs (AMD EPYC).", "Together these used 31 vCPU-minutes."]}}